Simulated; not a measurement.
{"formula": "BiFe2ScO6", "space_group": "R3", "property": "infrared spectrum", "method": {"name": "r²SCAN+U (U = 2.5 eV on Fe), from the harmonic vibrations at Γ and the Born charges, with those charges from Berry phases, and with the electronic permittivity in HSE06", "program": "dft", "known_error": "In our tests of r²SCAN on 200 measured infrared and Raman lines of 41 crystals, half of the frequencies were within 1.6% and nine in ten within 7%, soft ones worst, but no intensity was compared with a measurement; none of those tests was on a magnet."}, "notes": ["In our tests HSE06's electronic permittivity was 5% below the measured one in MnO, and 7 to 25% below PBEsol+U's in four oxides.", "By symmetry, the optical modes are 9A + 9E, seen in both Raman and infrared spectra.", "Only a few kinds of bond are examined in naming a mode's motion, so it may also stretch others.", "The lines are at their harmonic, transverse frequencies. Stability away from Γ wasn't calculated. Intensities are areas, averaged over directions and for a mole of the formula as it's written. A relative one has the largest as 100. Brackets give the direction of the field that is absorbed. Only the main shares of the kinetic energy are given.", "r²SCAN can greatly overstate the polar distortion of a salt of Pb or Bi, and the frequencies and the static permittivity may then be well off.", "The values leave out spin–orbit coupling.", "The remaining notes are on the crystal's structure and ground state.", "In our tests on oxides, the gap in r²SCAN with a U missed measured ones by 0.5 eV on average, and was about as often too wide as too narrow.", "r²SCAN+U can choose the wrong magnetic order, or give one to a crystal that really has none."], "values": {"infrared_active_lines": 18, "strongest_line_cm-1": 308, "its_intensity_km_per_mol": 3214, "total_intensity_km_per_mol": 11918, "highest_polar_longitudinal_frequency_cm-1": 659, "lines": [{"frequency_cm-1": 126, "symmetry": "E (⊥ c)", "relative_intensity": 24, "raman_active": true, "kinetic_energy": "Bi 51%, O 23%, Fe 18%"}, {"frequency_cm-1": 128, "symmetry": "A (∥ c)", "relative_intensity": 4, "raman_active": true, "kinetic_energy": "Bi 48%, Fe 27%, O 15%"}, {"frequency_cm-1": 223, "symmetry": "A (∥ c)", "relative_intensity": 1, "raman_active": true, "kinetic_energy": "Fe 62%, Sc 32%"}, {"frequency_cm-1": 241, "symmetry": "E (⊥ c)", "relative_intensity": 0, "raman_active": true, "kinetic_energy": "Fe 67%, Sc 26%"}, {"frequency_cm-1": 265, "symmetry": "E (⊥ c)", "relative_intensity": 31, "raman_active": true, "kinetic_energy": "O 84%"}, {"frequency_cm-1": 273, "symmetry": "E (⊥ c)", "relative_intensity": 52, "raman_active": true, "kinetic_energy": "O 64%, Fe 34%"}, {"frequency_cm-1": 280, "symmetry": "A (∥ c)", "relative_intensity": 70, "raman_active": true, "kinetic_energy": "O 60%, Fe 39%", "motion": "stretches Fe–O"}, {"frequency_cm-1": 300, "symmetry": "A (∥ c)", "relative_intensity": 6, "raman_active": true, "kinetic_energy": "O 75%"}, {"frequency_cm-1": 308, "symmetry": "E (⊥ c)", "relative_intensity": 100, "raman_active": true, "kinetic_energy": "Sc 50%, O 29%, Fe 20%"}, {"frequency_cm-1": 340, "symmetry": "A (∥ c)", "relative_intensity": 1, "raman_active": true, "kinetic_energy": "O 45%, Sc 27%, Fe 27%"}, {"frequency_cm-1": 352, "symmetry": "E (⊥ c)", "relative_intensity": 16, "raman_active": true, "kinetic_energy": "O 97%"}, {"frequency_cm-1": 375, "symmetry": "A (∥ c)", "relative_intensity": 19, "raman_active": true, "kinetic_energy": "O 85%"}, {"frequency_cm-1": 404, "symmetry": "E (⊥ c)", "relative_intensity": 11, "raman_active": true, "kinetic_energy": "O 85%", "motion": "stretches Fe–O"}, {"frequency_cm-1": 451, "symmetry": "E (⊥ c)", "relative_intensity": 16, "raman_active": true, "kinetic_energy": "O 94%", "motion": "stretches Fe–O"}, {"frequency_cm-1": 463, "symmetry": "A (∥ c)", "relative_intensity": 5, "raman_active": true, "kinetic_energy": "O 99%", "motion": "stretches Fe–O"}, {"frequency_cm-1": 521, "symmetry": "E (⊥ c)", "relative_intensity": 12, "raman_active": true, "kinetic_energy": "O 98%", "motion": "stretches Fe–O"}, {"frequency_cm-1": 561, "symmetry": "A (∥ c)", "relative_intensity": 2, "raman_active": true, "kinetic_energy": "O 99%"}, {"frequency_cm-1": 649, "symmetry": "A (∥ c)", "relative_intensity": 0, "raman_active": true, "kinetic_energy": "O 99%", "motion": "stretches Fe–O"}]}, "structure": {"cell": {"a": 5.388, "c": 13.927}, "sites": [["Bi", "3a", 0, 0, 0], ["Fe", "3a", 0, 0, 0.2227], ["Fe", "3a", 0, 0, 0.7259], ["Sc", "3a", 0, 0, 0.5132], ["O", "9b", 0.0439, 0.6947, 0.7911], ["O", "9b", 0.0958, 0.3546, 0.2891]], "relaxed_in": "r²SCAN+U (U = 2.5 eV on Fe)", "starting_structure": "a calculated one from the Alexandria database"}, "ground_state": {"method": "r²SCAN+U", "program": "dft", "energy_above_hull_meV_per_atom": 56, "magnetic_order": "ferrimagnetic"}, "notes_on_the_results": {"notes": ["The Born charges, as means over directions and each element's atoms, are 4.85 for Bi, 3.89 for Fe, 3.99 for Sc and −2.77 for O. A line's dipole needn't follow from the mean Born charges, since their principal values run from −3.47 to −1.80 for O.", "The remaining notes are on the crystal's structure and ground state.", "Its opposed Fe moments are equal, as in an antiferromagnet, and it counts as ferrimagnetic only because no symmetry relates their sites."]}, "run_times": {"this_property": ["r²SCAN+U finite-difference Γ-point phonons with their ground state (10 atoms, 5×5×5 k-mesh, spin-polarised): 2.7 min on 16 vCPUs (Intel Xeon).", "r²SCAN+U single point with Berry-phase polarisation (10 atoms, 6×6×6 k-mesh, spin-polarised): 28 s on 4 vCPUs (Intel Xeon).", "r²SCAN+U single point with Berry-phase polarisation, 20 runs (10 atoms, 6×6×6 k-mesh, spin-polarised): 19 to 42 s each on 16 vCPUs (Intel Xeon), summing to 8.4 min.", "HSE06 single point (10 atoms, 50 k-points, spin-polarised): 16 s on 16 vCPUs (AMD EPYC).", "HSE06 DFPT permittivity and Born charges with their ground state (10 atoms, 50 k-points, further k-points of its own for the field's response, spin-polarised): 5.5 min on 16 vCPUs (Intel Xeon).", "Together these used 4.5 vCPU-hours."]}}